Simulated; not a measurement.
{"subject": "A step of wet etching: the B–O bond of B(OH)₂–OSi(OH)₃, attacked in water by NH₂OH, by its O, with 3 further water molecules", "context": "The cluster is a free molecule that stands for one site of borosilicate glass, with no lattice to hold it. The etchant is met in hydroxylamine strippers. Clusters and etchants are crossed systematically, so this needn't be a workable etch, and one step's rate isn't a film's etch rate.", "cluster_smiles": "O[Si](O)(O)[O:2][B:1](O)O", "etchant_smiles": "[OH:3]N", "numbered_atoms": "1 is the centre, 2 leaves it, and 3 or an atom like it attacks. Protons on N, O, S and halogens are free to move, so the names are of the starting forms.", "total_charge": 0, "method": {"search": "A learned potential (OrbMol-v2), with a correction for the solvent that we fitted to DFT, searched at random for the complexes, intermediates and saddles, with protons passing directly or by way of the other molecules. It kept only paths on which the named etchant breaks the named bond, though a water may bind the centre too, and which leave the cluster's other bonds whole. So an attack by another of the molecules, on another bond or on a capping group may be faster. Most of that search ran on a quicker network that we taught to copy the potential, which then refined the lowest. All structures are closed shells, so no path by way of radicals, or of the solid's own electrons and holes, was searched.", "structures_and_vibrations": "B3LYP-D4 in PySCF, in a C-PCM continuum of water with SMD's radii (but at least 2 Å for metals), then converged the lowest candidates, followed each saddle downhill to both its ends by relaxations in short steps, and gave the vibrations, by differences of its forces. Its basis is def2-SVP on H to F, and def2-TZVP on heavier atoms without the main groups' f functions, with diffuse functions on N, chalcogens and halogens. Every structure, vibration and energy here is from DFT or beyond. ", "energies": "Final energies are single points by PySCF, in the def2-TZVPD basis with density fitting, in SMD's continuum of water at 25 °C, with SMD18's radii for Br and I and at least 2 Å for each metal. Elements past Kr have def2's scalar-relativistic core potentials, and there is no other relativity, no spin–orbit coupling and no counterpoise correction. The second continuum is C-PCM, with 1.2 times the van der Waals radii (1.32 Å for H, and at least 2.4 Å for metals) and no surface tensions. The values in a vacuum are on the same structures. There most ions with two or more negative charges don't bind their last electrons, which only the basis holds in. CCSD(T) is a composite estimate of its basis limit in a vacuum, with ωB97M-V's solvation energy added: Hartree–Fock in quadruple zeta, MP2's correlation extrapolated from triple and quadruple zeta (both by PySCF), and Psi4's DLPNO-CCSD(T) less its local MP2 in triple zeta, with its normal cut-offs, but for a tight one on pairs and looser ones on triples. The bases are jun-cc-pV(n+d)Z for H, B to F and Al to Cl, cc-pwCVnZ for the d block, and aug-cc-pwCVnZ less its highest diffuse shell for the heavier p block, with core potentials from Cu on. The d block's outer cores and the heavier p block's d shells are correlated, and other cores are frozen. On 14 small reactions of ours, the local approximation was 0.014 eV (0.6% of their mean size) from canonical CCSD(T) on average, and at most 0.04 eV (3%), and bound every complex a little too weakly.", "charges_and_bond_orders": "Charges, Wiberg's bond orders (both in intrinsic atomic orbitals) and frontier levels are ωB97M-V's in SMD. Atoms are numbered by their lines in that point's own structure, and angles are in degrees.", "free_energies": "A free energy adds to each method's energy the zero-point and thermal terms of a rigid rotor and harmonic oscillator, with Grimme's free-rotor entropy for soft modes, at 1 mol/L. Each state is the lowest arrangement that was found for it, with no symmetry number or entropy of conformers, so values are for one bond. Changes of conformer and of hydrogen bonds, the moves of protons away from an intermediate's centre or within the reactants' and products' complexes, and a metal's uptake of water are all taken to be fast.", "barriers_and_rates": "The barrier is the largest rise in free energy along the path, from the separate reactants, their complex, or any intermediate that is reached before that rise's top. B3LYP-D4, with estimated thermal terms, judges which minima off the path are so reached. But where such a minimum seemed deep enough to raise the barrier, and its way in lay within about 30 kJ/mol of that top, ωB97M-V at 25 °C settles it for all methods. Every method's barrier is along the path that is lowest by ωB97M-V, which needn't be its own lowest. Rates are Eyring's, with no tunnelling or recrossing. The continuum is that of pure water at 25 °C at every temperature, which is a rough stand-in for a hot or concentrated bath, and its own entropy is counted in the energy. Bringing molecules together costs a gas's entropy here, so a barrier from the separate reactants probably grows too fast with temperature, by roughly 15 kJ/mol in 100 K, and these rates give no reliable activation energy."}, "known_errors": "These calculations missed their check against measurements, in every method. On 31 measured rates of molecules in water, ωB97M-V's barriers are 13 kJ/mol (17%) off on average, which is over a hundredfold in rate. It orders 49 of 53 clearly different pairs of molecules' rates rightly, but its differences are about as far off as the measured ones are large. Against 19 etch rates of Si, Ge and their compounds, each taken as one site's barrier, it's 27 kJ/mol (30%) off, and orders only 16 of 21 clear pairs rightly, so it doesn't predict selectivities. Its 22 activation energies are 30 kJ/mol (51%) too low on average. No molecule tested an oxidation, fluoride's attack on Si, or any bond of Si or Ge but Si–O, and nothing tested HfO₂, ZrO₂, a low-k film or any III–V compound but AlN. For four reactions of fluoroborates, ωB97M-V's barriers are 16 kJ/mol (17%) off on average. In our own tests, three new searches in place of the one, with an earlier and less thorough way of following them up, moved 102 barriers by 4 kJ/mol (6%) on average, 13 of them by over 10, and by at most 26. Converging and vibrating the structures again in a triple-zeta basis on every atom moved 21 smaller cases' barriers by 1.2 kJ/mol (1.4%) on average, and by at most 4. The forces leave out the grid's response. Adding it, on a finer grid, moved 34 structures' free energies by 0.3 kJ/mol on average (0.4% of a typical barrier), and by at most 3.", "separate_reactants": {"about": "The zero of every level is the cluster alone at 1 mol/L, and the etchant together with its waters at 1 mol/L, each in the continuum.", "cluster": {"centre": "B2", "centre's_charge": 0.99, "centre's_neighbours": [{"atoms": "B2–O4", "group": "O(Si), which leaves", "length_ang": 1.375, "bond_order": 0.94, "charge": -0.89, "hydrogen_bonds_accepted": 0}, {"atoms": "B2–O1", "group": "OH", "length_ang": 1.367, "bond_order": 1.01, "charge": -0.75, "hydrogen_bonds_accepted": 0, "angle_from_the_leaving_atom": 121}, {"atoms": "B2–O3", "group": "OH", "length_ang": 1.369, "bond_order": 1.0, "charge": -0.75, "hydrogen_bonds_accepted": 0, "angle_from_the_leaving_atom": 119}], "highest_filled_eV": -11.565, "lowest_empty_eV": 0.49}, "etchant_with_its_waters": {"molecules": "H₃NO + 3 H₂O", "highest_filled_eV": -10.059}}, "mechanism": "associative: the centre takes a new group, and the bond breaks afterwards", "lowest_path_found": [{"point": "the reactants' complex", "molecules": "BSiH₅O₆ + H₃NO + 3 H₂O", "free_energy_at_25_C_kJ_per_mol": {"ωB97M-V": 13.4, "PBE0-D3(BJ)": 9.2, "r²SCAN-D4": 7.2, "LC-ωPBE-D3(BJ)": 16.2, "ωB97M-V in C-PCM": 17.3}, "energy_without_thermal_terms_by_ωB97M-V_kJ_per_mol": -52.9, "centre": "B6", "centre's_charge": 0.96, "centre's_neighbours": [{"atoms": "B6–O5", "group": "O(Si), which leaves", "length_ang": 1.376, "bond_order": 0.94, "charge": -0.89, "hydrogen_bonds_accepted": 0}, {"atoms": "B6–O7", "group": "OH", "length_ang": 1.361, "bond_order": 1.04, "charge": -0.77, "hydrogen_bonds_accepted": 0, "angle_from_the_leaving_atom": 121}, {"atoms": "B6–O8", "group": "OH", "length_ang": 1.376, "bond_order": 0.99, "charge": -0.75, "hydrogen_bonds_accepted": 0, "angle_from_the_leaving_atom": 119}]}, {"point": "saddle 1", "what": "Between the two ends of its descents, B6–O9 forms.", "unstable_mode_per_cm": "175i", "that_mode_mostly_changes": ["B6–O9"], "free_energy_at_25_C_kJ_per_mol": {"ωB97M-V": 36.3, "PBE0-D3(BJ)": 35.9, "r²SCAN-D4": 28.8, "LC-ωPBE-D3(BJ)": 39.8, "ωB97M-V in C-PCM": 41.5}, "energy_without_thermal_terms_by_ωB97M-V_kJ_per_mol": -33.7, "centre": "B6", "centre's_charge": 0.9, "centre's_neighbours": [{"atoms": "B6–O5", "group": "O(Si), which leaves", "length_ang": 1.396, "bond_order": 0.9, "charge": -0.89, "hydrogen_bonds_accepted": 0}, {"atoms": "B6–O7", "group": "OH", "length_ang": 1.398, "bond_order": 0.92, "charge": -0.73, "hydrogen_bonds_accepted": 1, "angle_from_the_leaving_atom": 116}, {"atoms": "B6–O8", "group": "OH", "length_ang": 1.38, "bond_order": 0.98, "charge": -0.77, "hydrogen_bonds_accepted": 0, "angle_from_the_leaving_atom": 119}, {"atoms": "B6–O9", "group": "O(N)", "length_ang": 2.161, "bond_order": 0.22, "charge": -0.64, "hydrogen_bonds_accepted": 1, "angle_from_the_leaving_atom": 98}]}, {"point": "intermediate 1", "what": "an adduct", "molecules": "BSiH₈NO₇ + 3 H₂O", "free_energy_at_25_C_kJ_per_mol": {"ωB97M-V": 2.4, "PBE0-D3(BJ)": 0.9, "r²SCAN-D4": -4.5, "LC-ωPBE-D3(BJ)": 0.1, "ωB97M-V in C-PCM": 5.0}, "energy_without_thermal_terms_by_ωB97M-V_kJ_per_mol": -69.0, "centre": "B6", "centre's_charge": 0.87, "centre's_neighbours": [{"atoms": "B6–O5", "group": "O(Si), which leaves", "length_ang": 1.443, "bond_order": 0.8, "charge": -0.9, "hydrogen_bonds_accepted": 0}, {"atoms": "B6–O7", "group": "OH", "length_ang": 1.453, "bond_order": 0.81, "charge": -0.76, "hydrogen_bonds_accepted": 1, "angle_from_the_leaving_atom": 111}, {"atoms": "B6–O8", "group": "OH", "length_ang": 1.461, "bond_order": 0.8, "charge": -0.76, "hydrogen_bonds_accepted": 1, "angle_from_the_leaving_atom": 107}, {"atoms": "B6–O9", "group": "O(N)", "length_ang": 1.544, "bond_order": 0.64, "charge": -0.53, "hydrogen_bonds_accepted": 0, "angle_from_the_leaving_atom": 111}]}, {"point": "saddle 2", "what": "Between the two ends of its descents, H26 moves from O13 to O5.", "unstable_mode_per_cm": "315i", "that_mode_mostly_changes": ["O13–H26", "O5–H26"], "free_energy_at_25_C_kJ_per_mol": {"ωB97M-V": 48.3, "PBE0-D3(BJ)": 44.5, "r²SCAN-D4": 35.8, "LC-ωPBE-D3(BJ)": 46.2, "ωB97M-V in C-PCM": 61.1}, "energy_without_thermal_terms_by_ωB97M-V_kJ_per_mol": -13.1, "centre": "B6", "centre's_charge": 0.88, "centre's_neighbours": [{"atoms": "B6–O5", "group": "OH(Si), which leaves", "length_ang": 1.567, "bond_order": 0.58, "charge": -0.81, "hydrogen_bonds_accepted": 0}, {"atoms": "B6–O7", "group": "OH", "length_ang": 1.433, "bond_order": 0.86, "charge": -0.8, "hydrogen_bonds_accepted": 0, "angle_from_the_leaving_atom": 109}, {"atoms": "B6–O8", "group": "OH", "length_ang": 1.438, "bond_order": 0.85, "charge": -0.78, "hydrogen_bonds_accepted": 0, "angle_from_the_leaving_atom": 104}, {"atoms": "B6–O9", "group": "O(N)", "length_ang": 1.486, "bond_order": 0.72, "charge": -0.52, "hydrogen_bonds_accepted": 1, "angle_from_the_leaving_atom": 108}], "other_changing_bonds": [{"atoms": "O5–H26", "length_ang": 1.141, "bond_order": 0.48}, {"atoms": "O13–H26", "length_ang": 1.291, "bond_order": 0.35}]}, {"point": "intermediate 2", "what": "an adduct", "molecules": "BSiH₈NO₇ + 3 H₂O", "free_energy_at_25_C_kJ_per_mol": {"ωB97M-V": 47.8, "PBE0-D3(BJ)": 45.9, "r²SCAN-D4": 37.9, "LC-ωPBE-D3(BJ)": 47.3, "ωB97M-V in C-PCM": 60.3}, "energy_without_thermal_terms_by_ωB97M-V_kJ_per_mol": -16.9, "centre": "B6", "centre's_charge": 0.89, "centre's_neighbours": [{"atoms": "B6–O5", "group": "OH(Si), which leaves", "length_ang": 1.64, "bond_order": 0.51, "charge": -0.79, "hydrogen_bonds_accepted": 0}, {"atoms": "B6–O7", "group": "OH", "length_ang": 1.422, "bond_order": 0.88, "charge": -0.79, "hydrogen_bonds_accepted": 0, "angle_from_the_leaving_atom": 107}, {"atoms": "B6–O8", "group": "OH", "length_ang": 1.423, "bond_order": 0.88, "charge": -0.78, "hydrogen_bonds_accepted": 0, "angle_from_the_leaving_atom": 106}, {"atoms": "B6–O9", "group": "O(N)", "length_ang": 1.466, "bond_order": 0.75, "charge": -0.51, "hydrogen_bonds_accepted": 1, "angle_from_the_leaving_atom": 106}]}, {"point": "saddle 3", "what": "Between the two ends of its descents, B6–O5 breaks.", "unstable_mode_per_cm": "168i", "that_mode_mostly_changes": ["O5–B6"], "free_energy_at_25_C_kJ_per_mol": {"ωB97M-V": 49.6, "PBE0-D3(BJ)": 49.5, "r²SCAN-D4": 42.2, "LC-ωPBE-D3(BJ)": 52.3, "ωB97M-V in C-PCM": 58.3}, "energy_without_thermal_terms_by_ωB97M-V_kJ_per_mol": -15.9, "centre": "B6", "centre's_charge": 0.91, "centre's_neighbours": [{"atoms": "B6–O5", "group": "OH(Si), which leaves", "length_ang": 1.867, "bond_order": 0.34, "charge": -0.82, "hydrogen_bonds_accepted": 0}, {"atoms": "B6–O7", "group": "OH", "length_ang": 1.398, "bond_order": 0.93, "charge": -0.76, "hydrogen_bonds_accepted": 0, "angle_from_the_leaving_atom": 101}, {"atoms": "B6–O8", "group": "OH", "length_ang": 1.397, "bond_order": 0.93, "charge": -0.77, "hydrogen_bonds_accepted": 0, "angle_from_the_leaving_atom": 102}, {"atoms": "B6–O9", "group": "O(N)", "length_ang": 1.433, "bond_order": 0.81, "charge": -0.5, "hydrogen_bonds_accepted": 1, "angle_from_the_leaving_atom": 102}]}, {"point": "the products' complex", "molecules": "BH₆NO₄ + SiH₄O₄ + 2 H₂O", "free_energy_at_25_C_kJ_per_mol": {"ωB97M-V": 10.0, "PBE0-D3(BJ)": 6.0, "r²SCAN-D4": 1.4, "LC-ωPBE-D3(BJ)": 7.3, "ωB97M-V in C-PCM": 15.2}, "energy_without_thermal_terms_by_ωB97M-V_kJ_per_mol": -62.0, "centre": "B6", "centre's_charge": 0.89, "centre's_neighbours": [{"atoms": "B6–O5", "group": "OH(Si), which leaves", "length_ang": 3.655, "bond_order": 0, "charge": -0.94, "hydrogen_bonds_accepted": 0}, {"atoms": "B6–O7", "group": "OH", "length_ang": 1.457, "bond_order": 0.79, "charge": -0.76, "hydrogen_bonds_accepted": 1}, {"atoms": "B6–O8", "group": "OH", "length_ang": 1.449, "bond_order": 0.81, "charge": -0.76, "hydrogen_bonds_accepted": 1}, {"atoms": "B6–O9", "group": "O(N)", "length_ang": 1.554, "bond_order": 0.61, "charge": -0.5, "hydrogen_bonds_accepted": 1}, {"atoms": "B6–O11", "group": "OH", "length_ang": 1.449, "bond_order": 0.84, "charge": -0.8, "hydrogen_bonds_accepted": 0}]}], "barrier": {"at_25_C_kJ_per_mol": {"ωB97M-V": 49.6, "PBE0-D3(BJ)": 49.5, "r²SCAN-D4": 46.7, "LC-ωPBE-D3(BJ)": 52.3, "ωB97M-V in C-PCM": 61.1}, "range_over_the_methods_kJ_per_mol": 14.4, "that_range_as_percent_of_ωB97M-V's_barrier": 29, "by_ωB97M-V_it_runs": "from the separate reactants to saddle 3", "its_parts_by_ωB97M-V_kJ_per_mol": {"energy_in_a_vacuum": 9.5, "the_continuum": -25.4, "zero_point_energy": 7.1, "thermal_enthalpy": -3.5, "minus_T_times_entropy": 62.0}, "the_same_rise_by_the_structures'_B3LYP-D4_kJ_per_mol": 45.1}, "rates": [{"celsius": 25, "barrier_by_ωB97M-V_kJ_per_mol": 49.6, "log10_of_the_rate_per_second_with_1_mol_per_L_of_etchant": {"ωB97M-V": 4.1, "PBE0-D3(BJ)": 4.1, "r²SCAN-D4": 4.6, "LC-ωPBE-D3(BJ)": 3.6, "ωB97M-V in C-PCM": 2.1}, "log10_of_the_dilute_rate_constant_from_the_separate_reactants_by_ωB97M-V_L_per_mol_s": 4.1}, {"celsius": 80, "barrier_by_ωB97M-V_kJ_per_mol": 61.0, "log10_of_the_rate_per_second_with_1_mol_per_L_of_etchant": {"ωB97M-V": 3.8, "PBE0-D3(BJ)": 3.9, "r²SCAN-D4": 4.9, "LC-ωPBE-D3(BJ)": 3.4, "ωB97M-V in C-PCM": 2.1}}], "another_path": {"mechanism": "associative: the centre takes a new group, and the bond breaks afterwards", "points": ["the reactants' complex", "saddle 1", "intermediate 1", {"point": "saddle 4", "what": "Between the two ends of its descents, B6–O5 breaks and H21 moves from O12 to O5.", "unstable_mode_per_cm": "582i", "that_mode_mostly_changes": ["O5–H21", "O12–H21"], "free_energy_at_25_C_kJ_per_mol": {"ωB97M-V": 59.2, "PBE0-D3(BJ)": 53.0, "r²SCAN-D4": 43.8, "LC-ωPBE-D3(BJ)": 54.9, "ωB97M-V in C-PCM": 71.1}, "energy_without_thermal_terms_by_ωB97M-V_kJ_per_mol": -2.9, "centre": "B6", "centre's_charge": 0.88, "centre's_neighbours": [{"atoms": "B6–O5", "group": "O(Si), which leaves", "length_ang": 1.586, "bond_order": 0.58, "charge": -0.85, "hydrogen_bonds_accepted": 1}, {"atoms": "B6–O7", "group": "OH", "length_ang": 1.43, "bond_order": 0.87, "charge": -0.79, "hydrogen_bonds_accepted": 0, "angle_from_the_leaving_atom": 108}, {"atoms": "B6–O8", "group": "OH", "length_ang": 1.462, "bond_order": 0.79, "charge": -0.77, "hydrogen_bonds_accepted": 1, "angle_from_the_leaving_atom": 108}, {"atoms": "B6–O9", "group": "O(N)", "length_ang": 1.463, "bond_order": 0.78, "charge": -0.54, "hydrogen_bonds_accepted": 0, "angle_from_the_leaving_atom": 109}], "other_changing_bonds": [{"atoms": "O5–H21", "length_ang": 1.235, "bond_order": 0.38}, {"atoms": "O12–H21", "length_ang": 1.182, "bond_order": 0.44}]}, "the products' complex"], "barrier_at_25_C_kJ_per_mol": {"ωB97M-V": 59.2, "PBE0-D3(BJ)": 53.0, "r²SCAN-D4": 48.3, "LC-ωPBE-D3(BJ)": 54.9, "ωB97M-V in C-PCM": 71.1}}, "net_reaction": {"about": "That bond's reaction with the neutral reagent, between separate molecules in the continuum with no explicit water, each at 1 mol/L but for water, which is pure. Against eight measured equilibria, ωB97M-V's net reactions are 28 kJ/mol (109%) too favourable for the four in which HF replaces a borate's OH, and 6 (47%) off on average for the rest.", "smiles": "NO + OB(O)O[Si](O)(O)O >> NOB(O)O + O[Si](O)(O)O", "free_energy_at_25_C_kJ_per_mol": {"ωB97M-V": -3.8, "PBE0-D3(BJ)": -4.9, "r²SCAN-D4": -6.2, "LC-ωPBE-D3(BJ)": -3.3, "CCSD(T)": -4.7, "ωB97M-V in C-PCM": -1.4}, "energy_without_thermal_terms_by_ωB97M-V_kJ_per_mol": -0.4}, "starts_in_the_search": 7535, "series": ["B–OSi(OH)₃, with OH or F on the centre, in which what changes is the number of F groups on the centre", "B(OH)₂ bound to a bridge, in which what changes is the group that leaves", "B(OH)₂–OSi(OH)₃ with each etchant"], "structures_ang": {"the separate cluster": ["O 2.422 1.452 0.560", "B 1.533 0.458 0.258", "O 1.956 -0.838 0.142", "O 0.203 0.745 0.060", "Si -1.135 -0.137 -0.262", "O -1.400 -1.011 1.094", "O -0.992 -1.056 -1.603", "O -2.360 0.864 -0.652", "H 2.009 2.328 0.617", "H 2.907 -0.954 0.293", "H -2.158 -1.614 1.121", "H -0.351 -1.783 -1.606", "H -2.633 1.546 -0.021"], "the reactants' complex": ["O -0.171 2.633 0.110", "Si -0.480 1.636 1.355", "O 0.849 1.165 2.176", "O -1.434 2.486 2.377", "O -1.196 0.277 0.774", "B -2.395 -0.088 0.206", "O -2.472 -1.127 -0.669", "O -3.528 0.611 0.555", "O 1.291 0.209 -2.098", "N 0.410 1.328 -2.193", "O 2.393 -0.131 0.379", "O -0.120 -2.138 -1.445", "O 1.450 -2.667 0.822", "H 0.075 2.182 -0.762", "H 1.517 0.684 1.623", "H -1.594 2.136 3.266", "H -1.587 -1.517 -0.916", "H -4.322 0.285 0.105", "H 1.693 0.235 -1.194", "H 0.785 1.919 -2.941", "H -0.475 0.950 -2.546", "H 3.359 -0.068 0.429", "H 2.171 -1.080 0.545", "H 0.391 -2.405 -0.650", "H 0.360 -1.348 -1.779", "H 0.985 -2.731 1.672", "H 2.043 -3.435 0.798"], "saddle 1": ["O 1.058 -2.316 -1.982", "Si 1.172 -0.952 -1.096", "O 1.866 0.203 -2.042", "O 2.109 -1.110 0.225", "O -0.303 -0.437 -0.615", "B -1.060 -0.545 0.553", "O -1.315 -1.841 1.012", "O -1.929 0.472 0.891", "O 0.507 -0.133 1.982", "N 0.647 1.241 2.137", "O 1.367 2.494 -0.325", "O -1.414 2.756 -0.619", "O -0.685 -3.945 -0.680", "H 0.446 -3.001 -1.605", "H 1.545 0.320 -2.949", "H 1.621 -0.732 1.035", "H -1.922 -1.872 1.765", "H -1.777 1.289 0.365", "H 1.268 1.465 2.928", "H 1.028 1.700 1.271", "H -0.270 1.673 2.330", "H 1.637 1.831 -0.990", "H 0.418 2.660 -0.516", "H -1.802 3.585 -0.298", "H -1.734 2.667 -1.531", "H -1.020 -3.278 -0.035", "H -1.458 -4.193 -1.210"], "intermediate 1": ["O 1.580 -2.580 0.151", "Si 0.200 -1.731 -0.034", "O -0.533 -1.442 1.430", "O -0.760 -2.651 -0.976", "O 0.412 -0.270 -0.667", "B 0.937 1.039 -0.360", "O 2.337 1.129 -0.739", "O 0.046 2.013 -0.987", "O 0.955 1.292 1.163", "N -0.320 1.282 1.728", "O 3.710 -0.939 0.373", "O -2.582 1.298 -1.093", "O -3.064 -1.363 -1.505", "H 2.407 -2.042 0.287", "H -0.712 -2.177 2.035", "H -1.643 -2.243 -1.188", "H 2.700 2.016 -0.605", "H 0.325 2.928 -0.845", "H -1.636 1.592 -1.093", "H -0.982 1.835 1.157", "H -0.658 0.293 1.807", "H 3.923 -0.715 1.292", "H -0.266 1.702 2.665", "H -3.019 1.845 -1.763", "H -2.885 -0.398 -1.358", "H -3.761 -1.589 -0.871", "H 3.289 -0.122 -0.002"], "saddle 2": ["O -2.675 1.650 1.329", "Si -1.106 1.215 1.191", "O -0.167 2.372 0.546", "O -0.680 0.802 2.701", "O -0.952 -0.134 0.209", "B -1.236 -0.141 -1.333", "O -1.712 -1.436 -1.721", "O -2.205 0.908 -1.500", "O 0.049 0.090 -2.043", "N 0.641 1.370 -1.807", "O 1.664 -0.599 2.974", "O 1.784 -1.952 -1.456", "O 0.507 -1.955 0.889", "H -3.120 1.807 0.480", "H 0.193 2.096 -0.368", "H 0.197 0.375 2.856", "H -1.013 -2.105 -1.717", "H -2.338 1.124 -2.433", "H 1.795 -1.046 3.826", "H 1.652 1.203 -1.830", "H 0.434 1.936 -2.637", "H 2.494 -0.124 2.805", "H 1.110 -2.040 0.096", "H 2.696 -1.624 -1.475", "H 1.225 -1.195 -1.761", "H -0.290 -0.999 0.548", "H 1.051 -1.595 1.631"], "intermediate 2": ["O -2.650 1.628 1.381", "Si -1.076 1.249 1.171", "O -0.231 2.440 0.469", "O -0.578 0.848 2.660", "O -0.909 -0.103 0.186", "B -1.166 -0.137 -1.433", "O -1.595 -1.455 -1.753", "O -2.117 0.886 -1.701", "O 0.133 0.132 -2.059", "N 0.636 1.457 -1.864", "O 1.991 -1.788 -1.406", "O 1.767 -0.512 2.967", "O 0.590 -1.973 0.916", "H -3.119 2.027 0.633", "H 0.148 2.167 -0.439", "H 0.302 0.419 2.795", "H -0.915 -2.122 -1.580", "H -3.017 0.603 -1.486", "H 1.351 -1.114 -1.741", "H 1.655 1.356 -1.897", "H 0.380 1.986 -2.704", "H 1.914 -2.537 -2.017", "H 1.189 -2.027 0.127", "H 1.904 -0.906 3.843", "H 2.589 -0.034 2.771", "H -0.305 -0.902 0.521", "H 1.129 -1.586 1.642"], "saddle 3": ["O 0.537 -1.798 1.661", "Si 1.595 -1.236 0.562", "O 1.890 -2.269 -0.653", "O 3.072 -0.970 1.214", "O 0.966 0.188 -0.034", "B 0.319 1.570 1.042", "O 1.094 1.410 2.194", "O 0.538 2.698 0.247", "O -1.066 1.227 1.173", "N -1.353 0.098 2.003", "O -0.291 0.227 -2.339", "O -0.055 -2.512 -2.481", "O -2.455 1.356 -1.218", "H -0.211 -1.146 1.865", "H 1.165 -2.444 -1.314", "H 3.105 -0.497 2.059", "H 1.969 1.812 2.105", "H -0.087 2.771 -0.489", "H -0.269 -1.551 -2.530", "H -2.274 -0.218 1.688", "H -1.493 0.469 2.950", "H 0.548 0.207 -0.951", "H -2.064 1.318 -0.315", "H -0.863 -2.939 -2.158", "H -3.244 0.794 -1.181", "H -1.145 0.652 -2.052", "H 0.070 0.783 -3.047"], "the products' complex": ["O 1.345 3.473 -1.068", "Si 0.912 2.187 -0.151", "O 1.405 2.606 1.343", "O 1.670 0.848 -0.724", "O -0.709 1.953 -0.214", "B -0.549 -1.583 0.698", "O 0.841 -1.416 0.295", "O -0.787 -1.012 2.009", "O -1.385 -0.696 -0.267", "N -1.474 -1.237 -1.552", "O -0.952 -2.963 0.522", "O 0.630 0.920 3.267", "O 0.572 -0.156 -3.061", "H 1.137 3.454 -2.014", "H -1.803 -3.149 0.943", "H 1.421 -0.025 -0.292", "H 1.442 -1.977 0.807", "H 1.095 0.245 -2.328", "H -1.689 -1.152 2.329", "H -1.463 -2.269 -1.481", "H 1.121 2.011 2.092", "H -1.019 1.017 -0.255", "H -0.678 -0.899 -2.167", "H 0.028 1.339 3.900", "H 0.088 0.218 2.819", "H 1.169 -0.793 -3.482", "H -2.369 -0.945 -1.968"], "saddle 4": ["O 1.639 -2.650 0.749", "Si 1.354 -1.036 0.766", "O 2.752 -0.273 0.461", "O 0.711 -0.674 2.220", "O 0.291 -0.633 -0.442", "B 0.182 0.714 -1.271", "O -1.126 0.773 -1.845", "O 0.422 1.826 -0.352", "O 1.109 0.647 -2.401", "N 2.488 0.664 -2.038", "O -3.136 -0.021 0.918", "O -1.798 -1.838 -0.332", "O -1.013 1.402 1.872", "H 0.994 -3.242 1.164", "H 2.790 0.117 -0.478", "H 0.096 0.101 2.254", "H -1.812 0.882 -1.172", "H 1.350 1.956 -0.112", "H 2.946 0.024 -2.692", "H 2.841 1.599 -2.271", "H -0.770 -1.265 -0.445", "H -2.425 0.534 1.332", "H -3.683 -0.337 1.653", "H -2.177 -1.980 -1.216", "H -2.405 -1.174 0.153", "H -0.517 1.716 1.067", "H -1.103 2.167 2.459"]}, "run_times": ["search by a learned potential (OrbMol-v2) plus a model of solvation (27 atoms): 717 s on 32 vCPUs (AMD EPYC).", "convergence of saddles, with the descents to their ends, by B3LYP-D4 in C-PCM water, in PySCF, 4 runs (27 atoms): 473 to 1,380 s each on 8 vCPUs (AMD EPYC, Intel Xeon).", "relaxation of the lowest candidates by B3LYP-D4 in C-PCM water, in PySCF, 4 runs (27 atoms): 366 to 537 s each on 8 vCPUs (AMD EPYC).", "vibrations by B3LYP-D4 in C-PCM water, in PySCF, 9 runs (13 to 27 atoms): 165 to 1,074 s each on 16 vCPUs (AMD EPYC, Intel Xeon).", "search by a learned potential (OrbMol-v2) plus a model of solvation, 2 runs (13 to 14 atoms): 172 to 363 s each on 16 vCPUs (AMD EPYC).", "relaxation of the lowest candidates by B3LYP-D4 in C-PCM water, in PySCF, 5 runs (5 to 14 atoms): 22 to 233 s each on 4 vCPUs (AMD EPYC).", "vibrations by B3LYP-D4 in C-PCM water, in PySCF, 4 runs (5 to 14 atoms): 15 to 194 s each on 4 vCPUs (AMD EPYC, Intel Xeon).", "search by a learned potential (OrbMol-v2) plus a model of solvation, 3 runs (5 to 9 atoms): 72 to 236 s each on 4 vCPUs (AMD EPYC, Intel Xeon).", "def2-TZVPD single points in PySCF, in four functionals in SMD water, and in ωB97M-V also in C-PCM and a vacuum, 8 runs (27 atoms): 502 to 762 s each on 8 vCPUs (AMD EPYC, Intel Xeon).", "def2-TZVPD single points in PySCF, in four functionals in SMD water, and in ωB97M-V also in C-PCM and a vacuum, 5 runs (5 to 14 atoms): 28 to 234 s each on 4 vCPUs (AMD EPYC, Intel Xeon)."]}